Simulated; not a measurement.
{"formula": "ScRuIn3", "space_group": "Pm-3m", "property": "optical response and colour of a metal", "method": {"name": "r²SCAN", "program": "dft", "known_error": "In our tests on 21 metals, its reflectance near 633 nm missed the measured one by 4 percentage points in the median, but by 19 to 28 in copper, TiN and AuAl₂, and in an earlier test by 38 in VN."}, "notes": ["The spectrum is that of independent particles, without local fields or spin–orbit coupling. The free electrons' damping isn't calculated, but taken as 0.1 eV. The transitions between bands are smeared by 0.1 eV, and their lifetimes, which would smooth peaks and dips, are left out.", "A reflectance is a flat surface's at normal incidence, and the colour is that of its mirror reflection in daylight. They and ε are means over polarisations. The film is free-standing and has that mean ε, and the sunlight is AM1.5G. The sphere is far smaller than the wavelength, and a value for a range is a mean over photon energy. The dip is the lowest clear local minimum from 390 to 750 nm, and its place is only rough.", "The lowest plasmon is taken as the first energy at which ε₁ rises through zero with an ε₂ under 2, or under 5 if that zero is sharp. The strongest peak of energy loss can lie far higher. Over 8 eV ε₁ often grazes zero, so the plasmon can be many eV wide, and another zero could have counted. Its energy hasn't been tested against measurement."], "values": {"unscreened_plasma_energy_of_free_electrons_eV": 2.98, "lowest_plasmon_eV": 13.82, "interband_onset_eV": null, "reflectance_percent": {"450 nm": 46, "550 nm": 49, "633 nm": 50, "650 nm": 52}, "permittivity_at_633_nm": {"ε1": 2.6, "ε2": 18}, "dip_in_reflectance": {"wavelength_nm": 450, "reflectance_percent": 46}, "interband_ε2": {"0.5 eV": 35, "0.75 eV": 24, "1 eV": 25, "1.25 eV": 29, "1.5 eV": 25, "2 eV": 17, "3 eV": 18, "5 eV": 10}, "colour_CIELAB": {"L*": 75, "a*": 0, "b*": 2, "C*": 2}, "sunlight_absorbed_by_an_opaque_piece_percent": 47, "daylight_through_a_10_nm_film_percent": 25, "absorption_of_a_small_sphere_in_water_um2_per_um3": {"400 to 700 nm": 13, "700 to 1350 nm": 4.7}, "mean_interband_ε2_from_800_to_2500_nm": 26}, "structure": {"cell": {"a": 6.682}, "sites": [["Sc", "3c", 0, 0.5, 0.5], ["Ru", "3d", 0.5, 0, 0], ["In", "1b", 0.5, 0.5, 0.5], ["In", "8g", 0.225, 0.225, 0.225]], "relaxed_in": "r²SCAN", "starting_structure": "a guess, made by putting other elements into a structure that a learned potential had relaxed, and scaling its cell"}, "ground_state": {"method": "r²SCAN", "program": "dft", "energy_above_hull_meV_per_atom": 30, "magnetic_order": "none"}, "notes_on_the_results": {"notes": ["The mean ε₁ first rises through zero at 0.68 eV, but with an ε₂ of 26 that is too damped to count as a plasmon. The lowest zero that is sharp, or has little loss, is the plasmon at 13.82 eV.", "Up to 8 eV, the mean ε₂ of the transitions between bands has a local peak of 10 at 6.0 eV. It is already over 1 at 0.3 eV, the lowest energy that is looked at, so no onset is given. A clear window, in which it stays under 1 just above the plasmon, is looked for only where the plasmon lies under 5 eV.", "The absorption of a small sphere of it in water has no strong, clear peak between 0.5 and 5 eV, but rises to 51 μm² per μm³ by 5 eV. The sphere's plasmon needs ε₁ near −3.5 and a small ε₂."]}, "run_times": {"this_property": ["r²SCAN single point with independent-particle optics (15 atoms, 256 k-points, 217 bands, k·p interpolation between the k-points): 2.6 min on 4 vCPUs (Intel Xeon)."]}}